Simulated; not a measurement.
{"formula": "YNi4P2", "space_group": "P4_2/mnm", "property": "optical response and colour of a metal", "method": {"name": "r²SCAN", "program": "dft", "known_error": "In our tests on 21 metals, its reflectance near 633 nm missed the measured one by 4 percentage points in the median, but by 19 to 28 in copper, TiN and AuAl₂, and in an earlier test by 38 in VN."}, "notes": ["The spectrum is that of independent particles, without local fields or spin–orbit coupling. The free electrons' damping isn't calculated, but taken as 0.1 eV. The transitions between bands are smeared by 0.1 eV, and their lifetimes, which would smooth peaks and dips, are left out.", "A reflectance is a flat surface's at normal incidence, and the colour is that of its mirror reflection in daylight. They and ε are means over polarisations. The film is free-standing and has that mean ε, and the sunlight is AM1.5G. The sphere is far smaller than the wavelength, and a value for a range is a mean over photon energy.", "The lowest plasmon is taken as the first energy at which ε₁ rises through zero with an ε₂ under 2, or under 5 if that zero is sharp. The strongest peak of energy loss can lie far higher. Over 8 eV ε₁ often grazes zero, so the plasmon can be many eV wide, and another zero could have counted. Its energy hasn't been tested against measurement."], "values": {"unscreened_plasma_energy_of_free_electrons_eV": 2.82, "least_unscreened_plasma_energy_over_polarisations_eV": 2.6, "polarisation_of_plasmon_and_onset": "along c", "lowest_plasmon_eV": 19.55, "interband_onset_eV": null, "reflectance_percent": {"450 nm": 40, "550 nm": 47, "633 nm": 53, "650 nm": 54}, "permittivity_at_633_nm": {"ε1": -3.2, "ε2": 14}, "interband_ε2": {"0.5 eV": 106, "0.75 eV": 51, "1 eV": 29, "1.25 eV": 24, "1.5 eV": 19, "2 eV": 13, "3 eV": 9.7, "5 eV": 8.1}, "plasmonic_quality_−ε1/ε2_at_633_nm": 0.24, "colour_CIELAB": {"L*": 74, "a*": 3, "b*": 8, "C*": 8}, "sunlight_absorbed_by_an_opaque_piece_percent": 43, "daylight_through_a_10_nm_film_percent": 36, "width_of_hyperbolic_range_eV": 0.0, "absorption_of_a_small_sphere_in_water_um2_per_um3": {"400 to 700 nm": 21, "700 to 1350 nm": 6.4}, "mean_interband_ε2_from_800_to_2500_nm": 40}, "structure": {"cell": {"a": 7.067, "c": 3.568}, "sites": [["Y", "2a", 0, 0, 0], ["Ni", "8i", 0.1633, 0.584, 0], ["P", "4f", 0.2791, 0.2791, 0]], "relaxed_in": "r²SCAN", "starting_structure": "a calculated one from the Materials Project"}, "ground_state": {"method": "r²SCAN", "program": "dft", "energy_above_hull_meV_per_atom": 9, "magnetic_order": "none"}, "notes_on_the_results": {"notes": ["The free electrons' plasma energy is 2.82 eV (2.6 across c and 3.2 along c). The plasmon is given for light polarised along c, where the crystal conducts best. That polarisation's ε₁ first rises through zero at 2.48 eV, but with an ε₂ of 8.6 that is too damped to count as a plasmon. The lowest zero that is sharp, or has little loss, is the plasmon at 19.55 eV.", "Up to 8 eV, the mean ε₂ of the transitions between bands has a local peak of 8.9 at 5.5 eV. For light polarised along c, the ε₂ of the transitions between bands is already over 1 at 0.3 eV, the lowest energy that is looked at, so no onset is given. A clear window, in which it stays under 1 just above the plasmon, is looked for only where the plasmon lies under 5 eV.", "At 633 nm, by axis, ε is −1.3 + 14i across c and −7.0 + 13i along c. Depending on the polarisation, it reflects 50% across c and 60% along c, a contrast of 10 points.", "Between 0.5 and 5 eV, a small sphere of it in water absorbs with its most prominent peak at 3.96 eV, where its cross-section for each volume is 44 μm² per μm³ and ε is 0.54 + 7.0i for the polarisation that absorbs most. The sphere's plasmon needs ε₁ near −3.5 and a small ε₂.", "From 7.40 eV to 7.90 eV, ε₁ is negative for one polarisation and positive for another, and that is the widest of several such stretches. But to count as hyperbolic it has to be larger in size than ε₂ in both, and no such range is 0.05 eV wide. Within that stretch it comes nearest at 7.60 eV, where ε is 0.59 + 7.3i across c and −0.53 + 6.5i along c."]}, "run_times": {"this_property": ["r²SCAN single point with independent-particle optics (14 atoms, 350 k-points, 107 empty bands): 33 min on 4 vCPUs (AMD EPYC)."]}}